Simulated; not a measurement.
{"material": "amorphous Y₀.₇Hf₀.₃O₁.₆₅ on InGaAs₂", "family": "amorphous insulators on silicon, germanium and other cubic channels", "design": {"channel": "InGaAs2", "host": "Y", "guest": "Hf", "share": 0.3, "nitrogen": 0}, "what": "one periodic stack of amorphous Y₀.₇Hf₀.₃O₁.₆₅ and InGaAs₂(001), with two interfaces", "formula": "Ga24Hf15In24Y36As40O96", "method": "A stack is periodic, with two abrupt interfaces on InGaAs₂(001), and has no native oxide, interlayer, hydrogen or fixed charge. Both of the channel's faces end in Ga and In. The insulator has just enough extra anions to take the electrons of the faces' cut bonds. The channel is an unstrained, ordered cell of eight atoms, and not a random alloy. The insulator was melted and quenched between the faces by the learned potential PET-MAD, with every mass set to 25 u, under restraints that keep the channel whole, its back bonds free of anions, the anions apart and the film unpolarised. Then r²SCAN relaxed it for up to about eight steps at one k-point, with the channel's inner planes held, and lined up the two sides by the potentials at their atoms. The insulator's edges are medians over 6 cells of the glass alone, which PET-MAD quenched and r²SCAN relaxed. They are from PBE0 with 1/ε∞ of exact exchange, in one snapshot of PET-MAD's zero-point and 300 K vibrations. The channel's edges are HSE06's at r²SCAN's lattice, with the valence edge raised as spin–orbit coupling raises r²SCAN's. The code is our DFT code, but for the channel's lattice and spin–orbit shift and the glass's ε∞, which are VASP's.", "check_against_measurements": {"summary": "This method failed its check, against internal photoemission from one group on 12 channels and photoemission from seven groups on silicon. Between channels, a change in the insulator's conduction edge over the channel's valence edge was 0.68 eV off (root mean square), where 0.5 was allowed and predicting no change gives 0.70. A change of insulator was 0.69 eV off for electrons, against 0.64, and 0.87 for holes, against 0.92. Without silica, both were about twice as far off as predicting no change. Against internal photoemission, the conduction edges of insulators other than silica lay 0.5 eV too low on silicon, on average, and 0.5 eV too high on germanium. Barriers for holes were 0.7 eV too high on average, and Al₂O₃'s and HfO₂'s on silicon 0.9 to 2.3 eV too high. Nine of the alloy channels weren't compared, SiGe among them. The channel's gap, which the barrier for electrons subtracts, is unchecked, as are the density, the permittivity and the bonds.", "properties": {}}, "caveats": ["The potential feels no long-range field, and it sets where the ions near the interface end up, and so the interface's dipole. Melting eight pairs again in r²SCAN moved their mean barriers by up to 0.7 eV, and the standard errors leave that out.", "A stack has a gap if r²SCAN gives it over 0.3 eV at its one k-point. The others are averaged in, and the mean is unsound if they are the majority.", "By our own rule, a cell is partly crystallised if its cations' strongest Bragg peak is over half a perfect crystal's. Glassy ones have 0.15 to 0.4 of it, and some lie between.", "The hybrid's gaps of these glasses can miss those of real films by about 2 eV either way. Silica's is 9.9 eV against a measured 8.9 (Afanas'ev and Stesmans, 2000)."], "this_stack": {"electron_barrier_ev": 3.037, "hole_barrier_ev": 2.335, "r2scan_gap_at_one_k_point_ev": 1.421}, "mean_of_all_stacks": {"electron_barrier_ev": 2.789, "hole_barrier_ev": 2.582, "percent_with_a_gap": 100.0}, "partly_crystallised": false, "strongest_bragg_peak_of_the_cations": 0.298, "mean_atom_of_the_channel_faces": {"bonds_to_insulator_anions": 2.188, "bonds_to_insulator_cations": 0.0, "bonds_along_the_face": 0.0, "share_with_under_four_bonds": 0.125}, "largest_force_left_ev_angstrom": 0.404, "quench_ps": 13.8, "structure_from_learned_potential": {"lattice_angstrom": [[11.782, 0.0, 0.0], [0.0, 11.782, 0.0], [0.0, 0.0, 33.15]], "sites_fractional": [["Ga", 0.9886, 0.0233, 0.4389], ["In", 0.2082, 0.2107, 0.4305], ["Ga", 0.0082, 0.4989, 0.4279], ["In", 0.1044, 0.7462, 0.4603], ["Ga", 0.4903, 0.9885, 0.4519], ["In", 0.7958, 0.3066, 0.4538], ["Ga", 0.5472, 0.5646, 0.4376], ["In", 0.7585, 0.7585, 0.4579], ["As", 0.1257, 0.3742, 0.3895], ["As", 0.3974, 0.1274, 0.4041], ["As", 0.0996, 0.8799, 0.3991], ["As", 0.3787, 0.6557, 0.409], ["As", 0.6241, 0.385, 0.4083], ["As", 0.8729, 0.1511, 0.3999], ["As", 0.6181, 0.8736, 0.4063], ["As", 0.8766, 0.6368, 0.3979], ["Ga", 0.9963, 0.2487, 0.3519], ["In", 0.2571, 0.0005, 0.357], ["Ga", 0.9957, 0.7491, 0.3532], ["In", 0.2742, 0.5194, 0.3568], ["Ga", 0.5061, 0.2575, 0.3573], ["In", 0.7469, 0.001, 0.3581], ["Ga", 0.5018, 0.7509, 0.3583], ["In", 0.7497, 0.5008, 0.3553], ["As", 0.1151, 0.125, 0.311], ["As", 0.385, 0.375, 0.311], ["As", 0.1151, 0.625, 0.311], ["As", 0.385, 0.875, 0.311], ["As", 0.6151, 0.125, 0.311], ["As", 0.885, 0.375, 0.311], ["As", 0.6151, 0.625, 0.311], ["As", 0.885, 0.875, 0.311], ["Ga", 0.0, 0.0, 0.2665], ["In", 0.25, 0.25, 0.2665], ["Ga", 0.0, 0.5, 0.2665], ["In", 0.25, 0.75, 0.2665], ["Ga", 0.5, 0.0, 0.2665], ["In", 0.75, 0.25, 0.2665], ["Ga", 0.5, 0.5, 0.2665], ["In", 0.75, 0.75, 0.2665], ["As", 0.1151, 0.375, 0.2221], ["As", 0.385, 0.125, 0.2221], ["As", 0.1151, 0.875, 0.2221], ["As", 0.385, 0.625, 0.2221], ["As", 0.6151, 0.375, 0.2221], ["As", 0.885, 0.125, 0.2221], ["As", 0.6151, 0.875, 0.2221], ["As", 0.885, 0.625, 0.2221], ["Ga", 0.0, 0.25, 0.1777], ["In", 0.25, 0.0, 0.1777], ["Ga", 0.0, 0.75, 0.1777], ["In", 0.25, 0.5, 0.1777], ["Ga", 0.5, 0.25, 0.1777], ["In", 0.75, 0.0, 0.1777], ["Ga", 0.5, 0.75, 0.1777], ["In", 0.75, 0.5, 0.1777], ["As", 0.1151, 0.125, 0.1333], ["As", 0.385, 0.375, 0.1333], ["As", 0.1151, 0.625, 0.1333], ["As", 0.385, 0.875, 0.1333], ["As", 0.6151, 0.125, 0.1333], ["As", 0.885, 0.375, 0.1333], ["As", 0.6151, 0.625, 0.1333], ["As", 0.885, 0.875, 0.1333], ["Ga", 0.9961, 0.0033, 0.0893], ["In", 0.2489, 0.251, 0.0866], ["Ga", 0.9936, 0.5018, 0.0853], ["In", 0.2462, 0.7493, 0.0889], ["Ga", 0.5103, 0.9942, 0.0909], ["In", 0.7469, 0.2529, 0.0865], ["Ga", 0.5004, 0.5001, 0.0902], ["In", 0.7603, 0.7421, 0.0883], ["As", 0.1087, 0.3715, 0.0384], ["As", 0.4086, 0.1275, 0.0487], ["As", 0.1082, 0.8767, 0.0457], ["As", 0.3787, 0.6166, 0.0455], ["As", 0.6312, 0.4062, 0.0431], ["As", 0.8766, 0.1157, 0.04], ["As", 0.634, 0.8787, 0.044], ["As", 0.8958, 0.6373, 0.0382], ["Ga", 0.9826, 0.2414, 0.9952], ["In", 0.2752, 0.982, 0.013], ["Ga", 0.0333, 0.7659, 0.9846], ["In", 0.273, 0.4771, 0.9959], ["Ga", 0.5041, 0.2907, 0.0058], ["In", 0.7923, 0.9589, 0.9894], ["Ga", 0.5073, 0.7463, 0.0099], ["In", 0.7286, 0.5634, 0.9912], ["O", 0.5147, 0.443, 0.9], ["O", 0.5133, 0.7442, 0.5609], ["Hf", 0.9891, 0.9861, 0.8234], ["Y", 0.6765, 0.6533, 0.5495], ["Hf", 0.5824, 0.1387, 0.6065], ["O", 0.9243, 0.9253, 0.7132], ["O", 0.9075, 0.0149, 0.5549], ["Hf", 0.5547, 0.81, 0.7012], ["O", 0.7344, 0.5117, 0.7609], ["Hf", 0.004, 0.1042, 0.5975], ["O", 0.0349, 0.3717, 0.7207], ["O", 0.6366, 0.1099, 0.6622], ["O", 0.9303, 0.7206, 0.4863], ["Y", 0.7844, 0.8984, 0.6143], ["O", 0.5912, 0.264, 0.8268], ["O", 0.2559, 0.8932, 0.8847], ["O", 0.9948, 0.8501, 0.8718], ["O", 0.8608, 0.2222, 0.7096], ["Y", 0.8447, 0.4946, 0.8133], ["O", 0.8925, 0.4886, 0.6156], ["Hf", 0.9748, 0.2401, 0.7565], ["O", 0.3791, 0.6774, 0.916], ["Y", 0.3647, 0.0491, 0.873], ["O", 0.29, 0.1006, 0.6773], ["Hf", 0.3316, 0.8226, 0.9358], ["Y", 0.6007, 0.6199, 0.7905], ["O", 0.1226, 0.9625, 0.6221], ["O", 0.2276, 0.4353, 0.9357], ["O", 0.1515, 0.1186, 0.5631], ["O", 0.8285, 0.3121, 0.7872], ["O", 0.489, 0.917, 0.8434], ["O", 0.7872, 0.2447, 0.8739], ["Y", 0.2782, 0.0689, 0.6111], ["O", 0.0114, 0.8467, 0.7908], ["O", 0.0544, 0.3235, 0.8791], ["O", 0.6937, 0.0188, 0.8353], ["O", 0.4468, 0.0688, 0.5811], ["Hf", 0.4549, 0.667, 0.612], ["O", 0.921, 0.2523, 0.5944], ["Hf", 0.185, 0.2466, 0.8375], ["Y", 0.7823, 0.0434, 0.7002], ["O", 0.9282, 0.417, 0.4666], ["O", 0.9484, 0.8185, 0.5868], ["Y", 0.0687, 0.0092, 0.6835], ["O", 0.2939, 0.9153, 0.5661], ["O", 0.5873, 0.6645, 0.9731], ["Y", 0.2543, 0.0546, 0.7612], ["O", 0.5935, 0.5548, 0.6041], ["O", 0.7716, 0.7062, 0.6064], ["Y", 0.5481, 0.3917, 0.6388], ["O", 0.6059, 0.799, 0.7637], ["O", 0.5235, 0.1129, 0.8967], ["Y", 0.434, 0.3103, 0.7928], ["Y", 0.0629, 0.5089, 0.9095], ["Y", 0.9727, 0.7512, 0.7279], ["O", 0.2361, 0.1779, 0.8901], ["O", 0.0091, 0.6485, 0.9492], ["O", 0.1411, 0.6577, 0.7213], ["O", 0.4119, 0.5256, 0.653], ["O", 0.8905, 0.9628, 0.4767], ["Y", 0.4773, 0.9227, 0.5437], ["O", 0.0834, 0.3264, 0.7959], ["O", 0.7585, 0.8178, 0.5233], ["O", 0.3597, 0.3221, 0.9894], ["O", 0.2281, 0.6892, 0.7978], ["O", 0.6586, 0.1299, 0.7585], ["Hf", 0.9365, 0.2273, 0.9028], ["O", 0.1049, 0.8481, 0.5158], ["O", 0.7762, 0.2405, 0.5111], ["Hf", 0.6235, 0.9407, 0.8847], ["O", 0.1376, 0.4114, 0.6493], ["Y", 0.7125, 0.3516, 0.7287], ["Y", 0.3435, 0.5105, 0.8811], ["Y", 0.7934, 0.3578, 0.567], ["O", 0.0452, 0.631, 0.5645], ["Y", 0.5134, 0.0502, 0.9619], ["Hf", 0.2581, 0.7716, 0.7457], ["Y", 0.4697, 0.1452, 0.6965], ["O", 0.9826, 0.5965, 0.7818], ["O", 0.4756, 0.9073, 0.9195], ["O", 0.2904, 0.6654, 0.604], ["Hf", 0.7359, 0.1755, 0.8124], ["O", 0.1165, 0.0941, 0.4632], ["O", 0.3895, 0.6977, 0.7202], ["Y", 0.2137, 0.5713, 0.6591], ["O", 0.4745, 0.4891, 0.774], ["Hf", 0.9457, 0.6527, 0.6152], ["Y", 0.9621, 0.3464, 0.6533], ["Y", 0.7534, 0.0569, 0.5168], ["Y", 0.1293, 0.4951, 0.7595], ["O", 0.6954, 0.7913, 0.8889], ["Y", 0.354, 0.777, 0.8386], ["O", 0.298, 0.3751, 0.8342], ["O", 0.8951, 0.0992, 0.7926], ["O", 0.3345, 0.1518, 0.8177], ["O", 0.6705, 0.0109, 0.5768], ["O", 0.128, 0.0767, 0.8152], ["Y", 0.0613, 0.702, 0.8317], ["O", 0.7622, 0.5759, 0.9308], ["O", 0.1764, 0.9055, 0.724], ["O", 0.0795, 0.1828, 0.6486], ["O", 0.397, 0.8544, 0.9928], ["O", 0.1039, 0.1458, 0.7328], ["O", 0.1791, 0.5985, 0.8718], ["Y", 0.2063, 0.2749, 0.6921], ["O", 0.6881, 0.9961, 0.9407], ["O", 0.5881, 0.6283, 0.7027], ["Hf", 0.4419, 0.5232, 0.716], ["O", 0.3519, 0.2171, 0.7423], ["O", 0.1674, 0.8319, 0.9587], ["Y", 0.865, 0.7184, 0.9076], ["O", 0.8889, 0.6621, 0.6779], ["O", 0.5877, 0.0151, 0.4938], ["O", 0.703, 0.5762, 0.8422], ["O", 0.5755, 0.226, 0.9631], ["O", 0.9083, 0.3155, 0.9539], ["O", 0.7266, 0.4096, 0.6673], ["O", 0.9733, 0.0728, 0.8804], ["O", 0.5274, 0.3623, 0.7073], ["O", 0.0601, 0.1504, 0.9547], ["Y", 0.9684, 0.5533, 0.5144], ["O", 0.3139, 0.0565, 0.9548], ["Y", 0.6052, 0.2828, 0.8969], ["Y", 0.1591, 0.7922, 0.5879], ["O", 0.8917, 0.0322, 0.6415], ["O", 0.0897, 0.7019, 0.6413], ["Y", 0.7283, 0.5935, 0.6604], ["O", 0.4533, 0.23, 0.637], ["O", 0.6976, 0.8725, 0.6765], ["O", 0.3405, 0.8907, 0.7836], ["O", 0.4819, 0.7947, 0.6468], ["O", 0.9259, 0.8697, 0.9592], ["Y", 0.5973, 0.618, 0.8982], ["Hf", 0.9304, 0.8562, 0.528], ["O", 0.4909, 0.9654, 0.7205], ["O", 0.1049, 0.5736, 0.4649], ["O", 0.4706, 0.6403, 0.8433], ["O", 0.6364, 0.2898, 0.5893], ["Y", 0.2092, 0.0028, 0.5147], ["O", 0.9419, 0.5922, 0.8666], ["O", 0.278, 0.4598, 0.7187], ["Y", 0.5547, 0.9615, 0.7836], ["Y", 0.2318, 0.2325, 0.9496], ["Y", 0.0746, 0.9557, 0.9188], ["O", 0.6333, 0.6329, 0.4761], ["O", 0.7988, 0.5188, 0.5359], ["O", 0.3706, 0.9535, 0.4859]]}, "structure_after_r2scan": {"lattice_angstrom": [[11.782, 0.0, 0.0], [0.0, 11.782, 0.0], [0.0, 0.0, 33.15]], "sites_fractional": [["Ga", 0.9848, 0.0225, 0.4393], ["In", 0.2067, 0.2097, 0.4317], ["Ga", 0.0062, 0.4954, 0.4276], ["In", 0.0955, 0.7418, 0.4607], ["Ga", 0.4843, 0.9835, 0.4511], ["In", 0.7911, 0.305, 0.454], ["Ga", 0.5422, 0.5608, 0.4357], ["In", 0.7538, 0.7494, 0.4577], ["As", 0.1254, 0.3716, 0.3895], ["As", 0.3947, 0.1267, 0.404], ["As", 0.0961, 0.8776, 0.3997], ["As", 0.3773, 0.6563, 0.4078], ["As", 0.6195, 0.3814, 0.4074], ["As", 0.8708, 0.1509, 0.3998], ["As", 0.6162, 0.8696, 0.4061], ["As", 0.8753, 0.6345, 0.3975], ["Ga", 0.9956, 0.2477, 0.3521], ["In", 0.2546, 0.9981, 0.3578], ["Ga", 0.9944, 0.748, 0.3533], ["In", 0.2724, 0.5183, 0.3569], ["Ga", 0.5041, 0.2557, 0.3569], ["In", 0.7458, 0.9991, 0.3587], ["Ga", 0.5019, 0.7502, 0.3576], ["In", 0.7475, 0.4984, 0.3555], ["As", 0.1151, 0.125, 0.311], ["As", 0.385, 0.375, 0.311], ["As", 0.1151, 0.625, 0.311], ["As", 0.385, 0.875, 0.311], ["As", 0.6151, 0.125, 0.311], ["As", 0.885, 0.375, 0.311], ["As", 0.6151, 0.625, 0.311], ["As", 0.885, 0.875, 0.311], ["Ga", 0.0, 0.0, 0.2665], ["In", 0.25, 0.25, 0.2665], ["Ga", 0.0, 0.5, 0.2665], ["In", 0.25, 0.75, 0.2665], ["Ga", 0.5, 0.0, 0.2665], ["In", 0.75, 0.25, 0.2665], ["Ga", 0.5, 0.5, 0.2665], ["In", 0.75, 0.75, 0.2665], ["As", 0.1151, 0.375, 0.2221], ["As", 0.385, 0.125, 0.2221], ["As", 0.1151, 0.875, 0.2221], ["As", 0.385, 0.625, 0.2221], ["As", 0.6151, 0.375, 0.2221], ["As", 0.885, 0.125, 0.2221], ["As", 0.6151, 0.875, 0.2221], ["As", 0.885, 0.625, 0.2221], ["Ga", 0.0, 0.25, 0.1777], ["In", 0.25, 0.0, 0.1777], ["Ga", 0.0, 0.75, 0.1777], ["In", 0.25, 0.5, 0.1777], ["Ga", 0.5, 0.25, 0.1777], ["In", 0.75, 0.0, 0.1777], ["Ga", 0.5, 0.75, 0.1777], ["In", 0.75, 0.5, 0.1777], ["As", 0.1151, 0.125, 0.1333], ["As", 0.385, 0.375, 0.1333], ["As", 0.1151, 0.625, 0.1333], ["As", 0.385, 0.875, 0.1333], ["As", 0.6151, 0.125, 0.1333], ["As", 0.885, 0.375, 0.1333], ["As", 0.6151, 0.625, 0.1333], ["As", 0.885, 0.875, 0.1333], ["Ga", 0.9962, 0.9989, 0.0895], ["In", 0.248, 0.2532, 0.0868], ["Ga", 0.9919, 0.5021, 0.0851], ["In", 0.2488, 0.7478, 0.0887], ["Ga", 0.5056, 0.9976, 0.0898], ["In", 0.7464, 0.254, 0.0863], ["Ga", 0.5008, 0.4992, 0.0893], ["In", 0.7584, 0.744, 0.0879], ["As", 0.1086, 0.3719, 0.0388], ["As", 0.3956, 0.1235, 0.0469], ["As", 0.1081, 0.8715, 0.0466], ["As", 0.3785, 0.6154, 0.0445], ["As", 0.6283, 0.4018, 0.0419], ["As", 0.8735, 0.1078, 0.0428], ["As", 0.6308, 0.8824, 0.0439], ["As", 0.8941, 0.6369, 0.0386], ["Ga", 0.0048, 0.2124, 0.0013], ["In", 0.2467, 0.9959, 0.005], ["Ga", 0.0359, 0.777, 0.983], ["In", 0.2728, 0.4757, 0.9942], ["Ga", 0.4987, 0.2796, 0.0069], ["In", 0.7915, 0.9595, 0.9881], ["Ga", 0.503, 0.7509, 0.0099], ["In", 0.7238, 0.5666, 0.9924], ["O", 0.5094, 0.4413, 0.9001], ["O", 0.5057, 0.7366, 0.5605], ["Hf", 0.9677, 0.9767, 0.8224], ["Y", 0.6688, 0.6463, 0.5492], ["Hf", 0.569, 0.1316, 0.6053], ["O", 0.9136, 0.9188, 0.7118], ["O", 0.8918, 0.0068, 0.5565], ["Hf", 0.5486, 0.7993, 0.7006], ["O", 0.7225, 0.5035, 0.7617], ["Hf", 0.9937, 0.098, 0.5973], ["O", 0.0209, 0.3631, 0.72], ["O", 0.6253, 0.0984, 0.6604], ["O", 0.9244, 0.7143, 0.4862], ["Y", 0.7745, 0.8923, 0.6129], ["O", 0.5735, 0.2553, 0.8267], ["O", 0.2571, 0.8857, 0.8843], ["O", 0.9947, 0.8516, 0.8707], ["O", 0.849, 0.214, 0.7087], ["Y", 0.8341, 0.4899, 0.8137], ["O", 0.8822, 0.4828, 0.6146], ["Hf", 0.9618, 0.2301, 0.7557], ["O", 0.3729, 0.6642, 0.9218], ["Y", 0.3606, 0.045, 0.8753], ["O", 0.2797, 0.094, 0.6761], ["Hf", 0.3336, 0.8158, 0.9364], ["Y", 0.5885, 0.6104, 0.791], ["O", 0.112, 0.9574, 0.6211], ["O", 0.2218, 0.4314, 0.9342], ["O", 0.1403, 0.1107, 0.5622], ["O", 0.8189, 0.3068, 0.7869], ["O", 0.4807, 0.9174, 0.8427], ["O", 0.7696, 0.2522, 0.8719], ["Y", 0.2684, 0.0637, 0.6101], ["O", 0.9834, 0.8383, 0.7898], ["O", 0.0412, 0.3258, 0.8768], ["O", 0.6894, 0.0133, 0.8333], ["O", 0.4335, 0.0683, 0.5774], ["Hf", 0.4456, 0.6573, 0.611], ["O", 0.9104, 0.2462, 0.5937], ["Hf", 0.1692, 0.2368, 0.8394], ["Y", 0.7713, 0.0359, 0.6987], ["O", 0.9248, 0.4128, 0.4655], ["O", 0.9401, 0.8107, 0.586], ["Y", 0.0584, 0.0027, 0.6828], ["O", 0.287, 0.9077, 0.5658], ["O", 0.5872, 0.6701, 0.9736], ["Y", 0.2389, 0.0477, 0.7629], ["O", 0.5857, 0.5452, 0.6028], ["O", 0.763, 0.6994, 0.6055], ["Y", 0.5393, 0.3834, 0.6384], ["O", 0.5916, 0.7885, 0.7639], ["O", 0.524, 0.1044, 0.896], ["Y", 0.4173, 0.3009, 0.7942], ["Y", 0.0614, 0.513, 0.9084], ["Y", 0.9664, 0.7468, 0.7261], ["O", 0.1922, 0.1441, 0.8915], ["O", 0.0172, 0.6556, 0.9485], ["O", 0.1346, 0.6486, 0.721], ["O", 0.4026, 0.5166, 0.6524], ["O", 0.8873, 0.9635, 0.4775], ["Y", 0.4721, 0.9165, 0.5432], ["O", 0.0805, 0.3104, 0.794], ["O", 0.7514, 0.8104, 0.522], ["O", 0.3612, 0.3234, 0.9864], ["O", 0.2174, 0.6965, 0.7974], ["O", 0.6433, 0.1308, 0.757], ["Hf", 0.9191, 0.2267, 0.8971], ["O", 0.0964, 0.8437, 0.5157], ["O", 0.7681, 0.2382, 0.5107], ["Hf", 0.6195, 0.9368, 0.8835], ["O", 0.1258, 0.4055, 0.6494], ["Y", 0.7015, 0.345, 0.7282], ["Y", 0.3398, 0.5091, 0.8811], ["Y", 0.7832, 0.3543, 0.5676], ["O", 0.0398, 0.6237, 0.5649], ["Y", 0.5143, 0.0412, 0.9623], ["Hf", 0.2506, 0.7653, 0.7443], ["Y", 0.4602, 0.137, 0.6964], ["O", 0.9746, 0.5869, 0.782], ["O", 0.4765, 0.895, 0.9186], ["O", 0.2809, 0.6577, 0.6036], ["Hf", 0.7197, 0.172, 0.8105], ["O", 0.1145, 0.0909, 0.4629], ["O", 0.3802, 0.686, 0.7198], ["Y", 0.2054, 0.564, 0.6588], ["O", 0.4606, 0.479, 0.7744], ["Hf", 0.9375, 0.6469, 0.615], ["Y", 0.9506, 0.3399, 0.653], ["Y", 0.745, 0.0546, 0.5166], ["Y", 0.1146, 0.4845, 0.7573], ["O", 0.6939, 0.7877, 0.8873], ["Y", 0.3479, 0.7777, 0.8368], ["O", 0.2875, 0.3601, 0.8406], ["O", 0.8803, 0.0952, 0.791], ["O", 0.3159, 0.1449, 0.8203], ["O", 0.6547, 0.0011, 0.5754], ["O", 0.1099, 0.06, 0.8152], ["Y", 0.0512, 0.6991, 0.8305], ["O", 0.7618, 0.5773, 0.9319], ["O", 0.1611, 0.8961, 0.7244], ["O", 0.068, 0.1768, 0.648], ["O", 0.3938, 0.8593, 0.9921], ["O", 0.0921, 0.1371, 0.7318], ["O", 0.1753, 0.5983, 0.8701], ["Y", 0.1946, 0.2657, 0.6916], ["O", 0.6874, 0.9906, 0.9389], ["O", 0.5798, 0.6161, 0.7022], ["Hf", 0.4318, 0.5127, 0.7157], ["O", 0.3422, 0.2032, 0.7435], ["O", 0.1685, 0.8522, 0.9584], ["Y", 0.8632, 0.7231, 0.9092], ["O", 0.8804, 0.6538, 0.6776], ["O", 0.5826, 0.0081, 0.4926], ["O", 0.692, 0.5685, 0.8425], ["O", 0.572, 0.2196, 0.9633], ["O", 0.9316, 0.2588, 0.9546], ["O", 0.7183, 0.4018, 0.6666], ["O", 0.9561, 0.0727, 0.8809], ["O", 0.5178, 0.3537, 0.7062], ["O", 0.116, 0.1157, 0.9777], ["Y", 0.9639, 0.5455, 0.5149], ["O", 0.3295, 0.064, 0.9477], ["Y", 0.5936, 0.2789, 0.897], ["Y", 0.1506, 0.7861, 0.5879], ["O", 0.8809, 0.0257, 0.641], ["O", 0.0806, 0.6975, 0.6419], ["Y", 0.72, 0.5866, 0.6595], ["O", 0.4433, 0.2217, 0.6365], ["O", 0.6903, 0.8596, 0.6753], ["O", 0.3382, 0.8879, 0.7806], ["O", 0.4731, 0.7821, 0.6467], ["O", 0.9209, 0.8688, 0.9584], ["Y", 0.5951, 0.6158, 0.8991], ["Hf", 0.9216, 0.8523, 0.5276], ["O", 0.49, 0.9567, 0.7181], ["O", 0.1012, 0.5691, 0.4652], ["O", 0.46, 0.6378, 0.8449], ["O", 0.6271, 0.2811, 0.5887], ["Y", 0.2048, 0.996, 0.5145], ["O", 0.9347, 0.594, 0.8672], ["O", 0.2677, 0.4479, 0.7181], ["Y", 0.5435, 0.954, 0.782], ["Y", 0.2356, 0.232, 0.948], ["Y", 0.0906, 0.9654, 0.9119], ["O", 0.6285, 0.6254, 0.4745], ["O", 0.7924, 0.513, 0.5343], ["O", 0.3654, 0.9468, 0.4851]]}, "definitions": "The barrier for holes is the channel's valence edge less the insulator's, and that for electrons is the insulator's conduction edge less the channel's. By our own rule, the glass's valence edge passes over one filled level for every 20 anions, which in oxides usually puts it 0.2 to 0.7 eV under the highest, and with nitrogen can put it further. Its conduction edge passes over up to as many empty levels that are spread over fewer than ten atoms.", "run_times": ["r²SCAN and HSE06 on the channel's crystal in our DFT code (8 atoms): 279 s on 16 vCPUs (AMD EPYC).", "melt, quench and vibrations of the glass with PET-MAD, 6 runs (98 atoms): 1,055 to 2,148 s each on 4 vCPUs (AMD EPYC, Intel Xeon).", "r²SCAN relaxation of the glass in our DFT code, 6 runs (98 atoms): 150 to 453 s each on 16 vCPUs (AMD EPYC, Intel Xeon).", "levels of the glass in our DFT code, once with HSE06 and twice with dielectric-dependent PBE0, 6 runs (98 atoms): 297 to 705 s each on 16 vCPUs (AMD EPYC, Intel Xeon).", "melt and quench of the insulator on the channel with PET-MAD, 10 runs (235 atoms): 661 to 1,618 s each on 16 vCPUs (AMD EPYC, Intel Xeon).", "r²SCAN relaxation of the stack in our DFT code, 10 runs (235 atoms): 363 to 950 s each on 16 vCPUs (AMD EPYC, Intel Xeon)."]}